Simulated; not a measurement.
{"formula": "In2Se3", "space_group": "I4_1md", "property": "electric field gradients and quadrupole couplings", "method": {"name": "r²SCAN+rVV10", "program": "dft", "known_error": "In our tests on 74 crystals, 83 quadrupole couplings of various elements lay typically 10% from the measured ones, and within 25% four times in five, though small ones can be far off."}, "notes": ["The gradients are for atoms at rest. Vzz is the tensor's principal value of largest size. A coupling is the size of eQVzz/h, for the isotope's tabulated quadrupole moment Q (Stone, IAEA, INDC(NDS)-0833, 2021). A site's number counts its element's sites in the structure's order.", "Spin–orbit coupling is left out, which can move the gradients at and beside In. In our tests it moved some heavy elements' by next to nothing, and Bi's in Bi₂Se₃ by over half.", "The remaining notes are on the crystal's structure and ground state.", "The gap in r²SCAN+rVV10 is typically 20 to 30% too narrow, by our tests."], "caution": "The crystal's structure or ground state is in some doubt; see the notes after the results.", "values": {"sites": {"In": {"Vzz_1e21_V_per_m2": -9.61, "asymmetry": 0.43, "Vzz_axis": "towards a neighbouring Se", "isotope": "115In", "quadrupole_coupling_size_MHz": 179, "highest_NQR_line_MHz": 29.5}, "Se1": {"Vzz_1e21_V_per_m2": -34.5, "asymmetry": 0.28}, "Se2": {"Vzz_1e21_V_per_m2": -8.38, "asymmetry": 0.34}}}, "structure": {"cell": {"a": 7.512, "c": 11.767}, "sites": [["In", "8b", 0, 0.2358, 0], ["Se", "4a", 0, 0, 0.616], ["Se", "8b", 0, 0.2417, 0.2204]], "relaxed_in": "r²SCAN+rVV10", "starting_structure": "a calculated one from the Alexandria database"}, "ground_state": {"method": "r²SCAN+rVV10", "program": "dft", "energy_above_hull_meV_per_atom": 46, "magnetic_order": "none"}, "notes_on_the_results": {"notes": ["By Löwdin's projections, In's p orbital along the axis of Vzz holds 0.55 electrons, and the two across it 0.50 each on average. These counts move charge from anions to cations, so they compare only between sites with like neighbours, and to about 0.03 electron. In our tests an imbalance of under 0.2 electron followed the gradient poorly.", "The remaining notes are on the crystal's structure and ground state.", "The crystal lies 46 meV per atom above another structure of this formula, one built by analogy with a form of In₂S₃, in space group I4_1/amd.", "Another structure of this formula, a measured one (COD 2106380) in space group P6_1, lies 42 meV per atom below the crystal."]}, "run_times": {"this_property": ["r²SCAN+rVV10 single point with electric field gradients (10 atoms, 5×5×5 k-mesh): 33 s on 4 vCPUs (AMD EPYC).", "r²SCAN+rVV10 single point (10 atoms, 5×5×5 k-mesh): 42 s on 4 vCPUs (AMD EPYC).", "Together these used 5.0 vCPU-minutes."]}}